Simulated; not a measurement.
{"formula": "LaSF", "space_group": "P-6m2", "property": "relaxed structure and formation energy", "method": {"name": "r²SCAN", "program": "dft", "known_error": "On oxides and halides in our tests, it missed measured formation enthalpies by 0.07 eV per atom and volumes by 1% on average. Its competing phases and elements may have used any of our builds. Put on one zero, their energies agreed within 0.13 meV per atom in nine of ten, but about one magnetic run in fifty ended in another state."}, "notes": ["A learned potential took the relaxation's first steps, and DFT finished it. No distortion of lower symmetry was looked for, except any that an order of spins or orbitals brings, so the crystal may be unstable against one.", "The hull is built from a list of measured and predicted phases of these elements, in the same method. Most of those were relaxed by a learned potential and then loosely by DFT, which in a few left the potential's cell as it was.", "The formation energy is relative to double hcp La, orthorhombic S₈ and F₂ molecules.", "The gap in r²SCAN is typically 20 to 30% too narrow, by our tests."], "values": {"formation_energy_eV_per_atom": -3.389, "energy_above_hull_meV_per_atom": 70, "cohesive_energy_eV_per_atom": 5.98, "band_gap_eV": 2.02, "gap_is_direct": true, "least_direct_gap_eV": 2.02, "density_g_per_cm3": 5.28, "volume_Å3_per_atom": 19.92, "magnetic_order": "none", "dimensions_of_bonding": 3, "is_polar": false, "nearest_neighbours_Å": {"La–F": 2.39, "La–S": 3.13}, "neighbours": {"La": "3 F at 2.39 Å and 6 S at 3.13 Å", "S": "6 La at 3.13 Å", "F": "3 La at 2.39 Å"}, "lowest_mixture_of_other_formulas": [{"formula": "La2SF4", "space_group": "R-3m", "share_of_atoms": 0.583, "formation_energy_eV_per_atom": -4.058, "structure_is_from": "OQMD"}, {"formula": "La2S3", "space_group": "Pnma", "share_of_atoms": 0.417, "formation_energy_eV_per_atom": -2.517, "structure_is_from": "the Materials Project"}], "energy_above_that_mixture_meV_per_atom": 27}, "measured": ["Measured on LaSF (P4/nmm): band gap 2.71 eV (powder, diffuse reflectance).", "Measured on LaSF (tetragonal PbFCl type, P4/nmm): density 5.54 g/cm³ (298 K, directly measured, not X-ray).", "Measured on LaSF (tetragonal PbFCl type, P4/nmm): density 5.581 g/cm³ (X-ray density).", "Measured on LaSF (tetragonal, PbFCl type, P4/nmm): optical gap 3.0 eV (diffuse reflectance).", "Measured on LaSF (P4/nmm): optical gap 2.8 eV (at an unstated temperature).", "Measured on LaSF (P4/nmm): volume 18.96 Å³/atom (diffraction).", "Measured on LaSF (P4/nmm): volume 19.09 Å³/atom (diffraction)."], "structure": {"cell": {"a": 4.138, "c": 4.03}, "sites": [["La", "1a", 0, 0, 0], ["S", "1d", "1/3", "2/3", 0.5], ["F", "1e", "2/3", "1/3", 0]], "relaxed_in": "r²SCAN", "before_relaxation": {"source": "a calculated one from the Alexandria database", "space_group": "P-6m2", "cell": {"a": 4.148, "c": 4.029}, "sites": [["La", "1a", 0, 0, 0], ["S", "1d", "1/3", "2/3", 0.5], ["F", "1e", "2/3", "1/3", 0]]}}, "notes_on_the_results": {"notes": ["Through its 6 S and 3 F, La shares faces with 8 La, and corners with 12 La.", "The crystal lies 70 meV per atom above another structure of this formula, a measured one (COD 1521890) in space group P4/nmm. That structure has a formation energy of −3.459 eV per atom and 19.1 Å³ per atom, and is listed with 6 atoms in its primitive cell. On its own mesh of k-points, that structure's gap is 1.9 eV in r²SCAN.", "No moments survive from a start with parallel spins.", "The band gap is direct, at Γ."]}, "run_times": {"relaxation_and_ground_state": ["The learned potential PET-MAD, first guess at the structure, which DFT may not use (3 atoms): 10 s on 4 vCPUs (AMD EPYC).", "r²SCAN single point, 2 runs (3 atoms): 5 s (9×9×9 k-mesh) and 6 s (6×6×6 k-mesh, spin-polarised) on 4 vCPUs (AMD EPYC).", "r²SCAN relaxation (3 atoms, 6×6×6 k-mesh, 5 steps): 6 s on 4 vCPUs (Intel Xeon).", "r²SCAN single point with band energies, 2 runs (3 atoms, 6×6×6 k-mesh): 4 s (bands at 3 k-points) and 5 s (bands at 92 k-points) on 4 vCPUs.", "Together these used 2.4 vCPU-minutes."]}}